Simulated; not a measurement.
{"formula": "Li4AlRuO6", "space_group": "C2", "property": "band gap", "method": {"name": "HSE06, without phonons or spin–orbit coupling", "program": "dft", "known_error": "In our one test on a magnet of a 4d or 5d metal HSE06's gap was about 2 eV wider than the measured one, and in 44 magnetic insulators of 3d metals it missed by 0.7 eV on average."}, "notes": ["Whether the gap is direct is judged in the zone of the magnetic cell, which is twice as large as the crystal's primitive cell and folds its bands.", "Excitations within a partly filled d shell can absorb light far below this gap.", "The remaining notes are on the crystal's structure and ground state.", "A non-collinear magnetic order, of which none was calculated, may be lower.", "r²SCAN can choose the wrong magnetic order, or give one to a crystal that really has none."], "caution": "The crystal's structure or ground state is in some doubt; see the notes after the results.", "structure": {"cell": {"a": 4.993, "b": 8.633, "c": 5.037, "beta": 109.57}, "sites": [["Li", "2a", 0, 0, 0], ["Li", "2a", 0, 0.3192, 0], ["Li", "2a", 0, 0.6604, 0], ["Li", "2b", 0, 0.1593, 0.5], ["Al", "2b", 0, 0.8263, 0.5], ["Ru", "2b", 0, 0.4921, 0.5], ["O", "4c", 0.2204, 0.663, 0.7285], ["O", "4c", 0.2411, 0.8358, 0.2749], ["O", "4c", 0.2493, 0.98, 0.7255]], "relaxed_in": "r²SCAN", "starting_structure": "a calculated one from the Open Quantum Materials Database"}, "values": {"band_gap_eV": 2.83, "gap_type": "indirect", "least_direct_gap_eV": 2.91}, "ground_state": {"method": "r²SCAN", "program": "dft", "energy_above_hull_meV_per_atom": 0, "band_gap_eV": 1.48, "magnetic_order": "antiferromagnetic"}, "notes_on_the_results": {"notes": ["The remaining notes are on the crystal's structure and ground state.", "The ground state leaves out spin–orbit coupling, which is strong on Ru, and can change or remove the moments, and with them the order and any gap."]}, "run_times": {"this_property": ["HSE06 single point with band energies (24 atoms, 40 k-points, bands at 6 k-points, spin-polarised): 65 s on 16 vCPUs (Intel Xeon)."]}}